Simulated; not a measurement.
{"formula": "Mg4InGa", "space_group": "C2/m", "property": "relaxed structure and formation energy", "method": {"name": "r²SCAN", "program": "dft", "known_error": "On alloys and other crystals with few anions or none in our tests, it missed measured formation enthalpies by 0.05 eV per atom and volumes by 1.5% on average. Its competing phases and elements may have used any of our builds. Put on one zero, their energies agreed within 0.13 meV per atom in nine of ten, but about one magnetic run in fifty ended in another state."}, "notes": ["A learned potential took the relaxation's first steps, and DFT finished it. No distortion of lower symmetry was looked for, except any that an order of spins or orbitals brings, so the crystal may be unstable against one.", "The hull is built from a list of measured and predicted phases of these elements, in the same method. Most of those were relaxed by a learned potential and then loosely by DFT, which in a few left the potential's cell as it was.", "The states at the Fermi level are averaged over about 0.1 eV.", "A label such as Mg1 counts that element's sites, in the structure's order.", "The formation energy is relative to hcp Mg, tetragonal In and α-Ga.", "Our list of phases has no other structure of this formula, so none was compared."], "values": {"formation_energy_eV_per_atom": -0.09, "energy_above_hull_meV_per_atom": 58, "cohesive_energy_eV_per_atom": 2.1, "band_gap_eV": 0.0, "states_at_fermi_level_per_eV_per_atom": 0.3, "unenhanced_sommerfeld_coefficient_mJ_per_K2_per_mol_of_atoms": 0.71, "density_g_per_cm3": 3.68, "volume_Å3_per_atom": 21.18, "magnetic_order": "none", "dimensions_of_bonding": 3, "is_polar": false, "nearest_neighbours_Å": {"Mg–Ga": 2.97, "Mg–Mg": 2.99, "Mg–In": 3.09}, "neighbours": {"Mg1": "7 Mg at 2.99 to 3.26 Å, 2 Ga at 3.00 Å and 3 In (1 at 3.09 and 2 at 3.18 Å) [cuboctahedron]", "Mg2": "3 Ga (2 at 2.97 and 1 at 3.17 Å), 7 Mg at 2.99 to 3.19 Å and 2 In at 3.12 Å [cuboctahedron]", "In": "10 Mg (2 at 3.09, 4 at 3.12 and 4 at 3.18 Å) and 2 In at 3.19 Å [cuboctahedron]", "Ga": "10 Mg (4 at 2.97, 4 at 3.00 and 2 at 3.17 Å) and 2 Ga at 3.19 Å [cuboctahedron]"}, "lowest_mixture_of_other_formulas": [{"formula": "Mg6In2Ga", "space_group": "P-62m", "share_of_atoms": 0.75, "formation_energy_eV_per_atom": -0.145, "structure_is_from": "Alexandria"}, {"formula": "Mg2Ga", "space_group": "P-62c", "share_of_atoms": 0.25, "formation_energy_eV_per_atom": -0.154, "structure_is_from": "the Materials Project"}], "energy_above_that_mixture_meV_per_atom": 58}, "structure": {"cell": {"a": 10.219, "b": 3.192, "c": 8.613, "beta": 115.22}, "sites": [["Mg", "4i", 0.3337, 0, 0.1805], ["Mg", "4i", 0.3429, 0, 0.6584], ["In", "2a", 0, 0, 0], ["Ga", "2c", 0, 0, 0.5]], "relaxed_in": "r²SCAN", "before_relaxation": {"source": "a calculated one from the Alexandria database", "space_group": "C2/m", "cell": {"a": 10.291, "b": 3.223, "c": 8.737, "beta": 115.87}, "sites": [["Mg", "4i", 0.3341, 0, 0.1788], ["Mg", "4i", 0.3397, 0, 0.6594], ["In", "2a", 0, 0, 0], ["Ga", "2c", 0, 0, 0.5]]}}, "notes_on_the_results": {"notes": ["No moments survive from a start with parallel spins."]}, "run_times": {"relaxation_and_ground_state": ["The learned potential PET-MAD, first guess at the structure, which DFT may not use (6 atoms): 10 s on 4 vCPUs (Intel Xeon).", "r²SCAN single point, 4 runs (6 atoms): from 8 s (288 k-points, light settings) to 28 s (288 k-points, spin-polarised, light settings) on 4 vCPUs (Intel Xeon), summing to 87 s.", "r²SCAN relaxation, 2 runs (6 atoms): 8 s (288 k-points, 12 steps) and 22 s (735 k-points, 6 steps) on 16 vCPUs.", "r²SCAN single point with band energies (6 atoms, 384 k-points, bands at 463 k-points): 5 s on 16 vCPUs (AMD EPYC).", "Together these used 16 vCPU-minutes."]}}